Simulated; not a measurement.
{"formula": "Tl3MoO3F3", "space_group": "R3", "property": "band gap", "method": {"name": "HSE06, without phonons or spin–orbit coupling, but for the values that name the coupling", "program": "dft"}, "notes": ["HSE06's band edges were sought on its k-mesh, at points where the ground state's bands lie at or near their edges, and where its own levels pointed to a narrower gap. So a place that symmetry doesn't fix is usually taken from those bands, and is only rough.", "The change that spin–orbit coupling makes to the gap is from HSE06 made self-consistent with it.", "In our tests on five halides of Tl or Pb, HSE06's gap with the coupling was 0.4 to 1.0 eV narrower than the measured one.", "Coordinates of k are in the reciprocal axes of the conventional cell."], "structure": {"cell": {"a": 6.492, "c": 15.111}, "sites": [["Tl", "3a", 0, 0, 0], ["Tl", "3a", 0, 0, 0.2403], ["Tl", "3a", 0, 0, 0.4963], ["Mo", "3a", 0, 0, 0.7464], ["O", "9b", 0.062, 0.4597, 0.4624], ["F", "9b", 0.1281, 0.7091, 0.3141]], "relaxed_in": "r²SCAN", "starting_structure": "a calculated one from the Open Quantum Materials Database"}, "values": {"band_gap_eV": 4.08, "gap_type": "indirect", "valence_top_at": "Γ", "conduction_bottom_at": "zone-boundary point k = (0, 0.5, 1)", "least_direct_gap_eV": 4.2, "least_direct_gap_at": "near k = (0, 0, 0.29)", "band_gap_with_spin_orbit_eV": 3.89, "least_direct_gap_with_spin_orbit_eV": 4.02}, "ground_state": {"method": "r²SCAN", "program": "dft", "energy_above_hull_meV_per_atom": 0, "band_gap_eV": 3.34, "band_gap_with_spin_orbit_eV": 3.17, "magnetic_order": "none"}, "notes_on_the_results": {"on_the_method": {"known_error": "In our tests on 35 oxides of early transition metals to which it gave over 4 eV, HSE06's gap was always wider than the measured one, mostly an edge of absorption, by 1.0 eV on average."}}, "run_times": {"this_property": ["HSE06 single point with band energies, 2 runs (10 atoms, 3×3×3 k-mesh): 17 s (bands at 3 k-points) and 34 s (bands at 7 k-points) on 16 vCPUs.", "HSE06+SOC single point with band energies (10 atoms, 3×3×3 k-mesh, bands at 3 k-points): 3.0 min on 16 vCPUs (Intel Xeon).", "Together these used 61 vCPU-minutes."]}}